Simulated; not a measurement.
{"formula": "Ba2Au6GaBi", "space_group": "C2/m", "property": "orbital make-up of the electronic states", "method": {"name": "r²SCAN, with Löwdin's projections of the states", "program": "our DFT code", "known_error": "In our tests on 61 crystals, our DFT code and VASP agreed within 0.05 eV on a centre and 1 point on a share nine times in ten, but another choice of orbitals often changes a share by 10 to 60% of itself, and typically moves a centre by 0.1 eV, or by 0.3 for an early metal's d and 0.7 for a metal's p."}, "notes": ["Our DFT code projects the states on free atoms' orbitals, made orthogonal by Löwdin's method, and our own script averages over energy, so counts and shares are approximate.", "A shell's centre is the mean energy of the middle 80% of its filled states, over all its element's atoms, and its marks are the means around their 10% and 90% points. Its count includes its share of the bonds, so a formally empty shell has one too.", "Energies are from the Fermi level, and states are counted down to −12 eV, or −17 for Ba 5p, Ga 4s, Ga 4p, Bi 6s and Bi 6p. A shell may have gaps between its marks, so its centre is a mean and needn't be a level. Weight in a distant band can pull a mark far out, and the centre too.", "Densities of states are of both spins, and are converged to about 5%, except beside narrow peaks and in dips. Those at the Fermi level are averaged over about 0.1 eV, so beside a steep edge they take in its tail.", "The rest of the states lies in shells that aren't named, such as most elements' outer s, or in no orbital, as between the atoms. Most metals' empty p shells aren't projected on, so their neighbours' counts and shares take in part of that weight.", "The empty d shell of Ba is projected on for the shares, and not for the counts.", "The d shell of Ba is wide enough to take in part of the neighbours' states, so its weight at the Fermi level can be too high.", "These states are calculated without spin–orbit coupling, which would split Au 5d, Ba 5p and Bi 6p."], "structure": {"cell": {"a": 13.164, "b": 5.758, "c": 9.323, "beta": 131.52}, "sites": [["Ba", "4i", 0.2415, 0, 0.7025], ["Au", "4i", 0.2451, 0, 0.0955], ["Au", "8j", 0.0112, 0.2535, 0.7868], ["Ga", "2a", 0, 0, 0], ["Bi", "2d", 0, 0.5, 0.5]], "relaxed_in": "r²SCAN", "starting_structure": "a calculated one from the Alexandria database"}, "values": {"filled_shells": {"Ba 5p": {"electrons_per_atom": 6.0, "centre_eV": -14.03, "lower_mark_eV": -14.1, "upper_mark_eV": -13.9}, "Au 5d": {"electrons_per_atom": 9.7, "centre_eV": -4.51, "lower_mark_eV": -5.8, "upper_mark_eV": -3.2}, "Ga 4s": {"electrons_per_atom": 1.4, "centre_eV": -6.91, "lower_mark_eV": -8.8, "upper_mark_eV": -1.3}, "Ga 4p": {"electrons_per_atom": 2.7, "centre_eV": -3.35, "lower_mark_eV": -6.8, "upper_mark_eV": -0.4}, "Bi 6s": {"electrons_per_atom": 1.9, "centre_eV": -11.11, "lower_mark_eV": -11.8, "upper_mark_eV": -4.5}, "Bi 6p": {"electrons_per_atom": 3.9, "centre_eV": -2.97, "lower_mark_eV": -6.3, "upper_mark_eV": -0.7}}, "states_at_the_fermi_level_per_eV_per_atom": 0.42, "mean_states_per_eV_per_atom_in_ranges_from_the_fermi_level": {"−1.5 to 0 eV": 0.37, "−0.3 to 0 eV": 0.39, "0 to 0.3 eV": 0.41, "0 to 1.5 eV": 0.43}, "shares_at_the_fermi_level_percent": {"Ba 5d": 25, "Au 5d": 14, "Ga 4p": 14, "Bi 6p": 14, "Ga 4s": 3, "Bi 6s": 1, "the rest": 29}, "states_at_the_fermi_level_per_eV_per_atom_of_its_element": {"Ba 5d": 0.53, "Au 5d": 0.1, "Ga 4s": 0.12, "Ga 4p": 0.59, "Bi 6s": 0.027, "Bi 6p": 0.57}}, "ground_state": {"method": "r²SCAN", "program": "our DFT code", "energy_above_hull_meV_per_atom": 121, "magnetic_order": "none"}, "notes_on_the_results": {"notes": ["Within 1.5 eV of the Fermi level the density of states, per eV and atom and averaged over about 0.1 eV, is highest (0.55) at +1.25 eV. Within 1.5 eV of the Fermi level it is lowest (0.31) at −0.75 eV."]}, "run_times": {"this_property": ["Our DFT code, r²SCAN single point with density of states, 2 runs (10 atoms, 7×7×7 k-mesh, 13×13×13 k-mesh for the density of states): 2.5 to 2.8 min each on 16 vCPUs (Intel Xeon).", "Of these, the runs added for the analysis of the shells (methods run: r²SCAN) used 45 vCPU-minutes.", "Of these, the runs added for the analysis of the Fermi level (methods run: r²SCAN) used 40 vCPU-minutes.", "A calculation may also rest on runs that weren't added for it."]}}